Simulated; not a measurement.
{"material": "amorphous ZrO₂ on InGaP₂", "family": "amorphous insulators on silicon, germanium and other cubic channels", "design": {"channel": "InGaP2", "host": "Zr", "guest": null, "share": 0.4, "nitrogen": 0}, "what": "one periodic stack of amorphous ZrO₂ and InGaP₂(001), with two interfaces", "formula": "Ga24In24Zr42O96P40", "method": "A stack is periodic, with two abrupt interfaces on InGaP₂(001), and has no native oxide, interlayer, hydrogen or fixed charge. Both of the channel's faces end in Ga and In. The insulator has just enough extra anions to take the electrons of the faces' cut bonds. The channel is an unstrained, ordered cell of eight atoms, and not a random alloy. The insulator was melted and quenched between the faces by the learned potential PET-MAD, with every mass set to 25 u, under restraints that keep the channel whole, its back bonds free of anions, the anions apart and the film unpolarised. Then r²SCAN relaxed it for up to about eight steps at one k-point, with the channel's inner planes held, and lined up the two sides by the potentials at their atoms. The insulator's edges are medians over 6 cells of the glass alone, which PET-MAD quenched and r²SCAN relaxed. They are from PBE0 with 1/ε∞ of exact exchange, in one snapshot of PET-MAD's zero-point and 300 K vibrations. The channel's edges are HSE06's at r²SCAN's lattice, with the valence edge raised as spin–orbit coupling raises r²SCAN's. The code is our DFT code, but for the channel's lattice and spin–orbit shift and the glass's ε∞, which are VASP's.", "check_against_measurements": {"summary": "This method failed its check, against internal photoemission from one group on 12 channels and photoemission from seven groups on silicon. Between channels, a change in the insulator's conduction edge over the channel's valence edge was 0.68 eV off (root mean square), where 0.5 was allowed and predicting no change gives 0.70. A change of insulator was 0.69 eV off for electrons, against 0.64, and 0.87 for holes, against 0.92. Without silica, both were about twice as far off as predicting no change. Against internal photoemission, the conduction edges of insulators other than silica lay 0.5 eV too low on silicon, on average, and 0.5 eV too high on germanium. Barriers for holes were 0.7 eV too high on average, and Al₂O₃'s and HfO₂'s on silicon 0.9 to 2.3 eV too high. Nine of the alloy channels weren't compared, SiGe among them. The channel's gap, which the barrier for electrons subtracts, is unchecked, as are the density, the permittivity and the bonds.", "properties": {}}, "caveats": ["The potential feels no long-range field, and it sets where the ions near the interface end up, and so the interface's dipole. Melting eight pairs again in r²SCAN moved their mean barriers by up to 0.7 eV, and the standard errors leave that out.", "A stack has a gap if r²SCAN gives it over 0.3 eV at its one k-point. The others are averaged in, and the mean is unsound if they are the majority.", "By our own rule, a cell is partly crystallised if its cations' strongest Bragg peak is over half a perfect crystal's. Glassy ones have 0.15 to 0.4 of it, and some lie between.", "The hybrid's gaps of these glasses can miss those of real films by about 2 eV either way. Silica's is 9.9 eV against a measured 8.9 (Afanas'ev and Stesmans, 2000)."], "this_stack": {"electron_barrier_ev": 1.349, "hole_barrier_ev": 2.357, "r2scan_gap_at_one_k_point_ev": 1.949}, "mean_of_all_stacks": {"electron_barrier_ev": 1.268, "hole_barrier_ev": 2.438, "percent_with_a_gap": 100.0}, "partly_crystallised": false, "strongest_bragg_peak_of_the_cations": 0.39, "mean_atom_of_the_channel_faces": {"bonds_to_insulator_anions": 2.125, "bonds_to_insulator_cations": 0.0, "bonds_along_the_face": 0.0, "share_with_under_four_bonds": 0.062}, "largest_force_left_ev_angstrom": 0.124, "quench_ps": 13.8, "structure_from_learned_potential": {"lattice_angstrom": [[11.355, 0.0, 0.0], [0.0, 11.355, 0.0], [0.0, 0.0, 30.732]], "sites_fractional": [["Ga", 0.9933, 0.9839, 0.4518], ["In", 0.2502, 0.1943, 0.4766], ["Ga", 0.04, 0.5137, 0.451], ["In", 0.254, 0.7377, 0.4684], ["Ga", 0.4959, 0.9585, 0.4577], ["In", 0.7382, 0.2536, 0.4699], ["Ga", 0.5268, 0.5673, 0.4597], ["In", 0.7811, 0.7768, 0.4615], ["P", 0.1304, 0.354, 0.4189], ["P", 0.3945, 0.117, 0.4208], ["P", 0.1224, 0.8617, 0.4149], ["P", 0.3815, 0.6348, 0.4119], ["P", 0.6117, 0.3888, 0.424], ["P", 0.8709, 0.1271, 0.4163], ["P", 0.6265, 0.8662, 0.4095], ["P", 0.8937, 0.6255, 0.4165], ["Ga", 0.9976, 0.2491, 0.3714], ["In", 0.2516, 1.0, 0.3707], ["Ga", 0.0036, 0.7495, 0.3682], ["In", 0.2488, 0.4942, 0.3701], ["Ga", 0.5012, 0.2543, 0.3728], ["In", 0.7505, 0.0036, 0.367], ["Ga", 0.501, 0.7508, 0.3665], ["In", 0.7506, 0.4995, 0.3715], ["P", 0.1144, 0.125, 0.3233], ["P", 0.3856, 0.375, 0.3233], ["P", 0.1144, 0.625, 0.3233], ["P", 0.3856, 0.875, 0.3233], ["P", 0.6144, 0.125, 0.3233], ["P", 0.8856, 0.375, 0.3233], ["P", 0.6144, 0.625, 0.3233], ["P", 0.8856, 0.875, 0.3233], ["Ga", 0.0, 0.0, 0.2771], ["In", 0.25, 0.25, 0.2771], ["Ga", 0.0, 0.5, 0.2771], ["In", 0.25, 0.75, 0.2771], ["Ga", 0.5, 0.0, 0.2771], ["In", 0.75, 0.25, 0.2771], ["Ga", 0.5, 0.5, 0.2771], ["In", 0.75, 0.75, 0.2771], ["P", 0.1144, 0.375, 0.2309], ["P", 0.3856, 0.125, 0.2309], ["P", 0.1144, 0.875, 0.2309], ["P", 0.3856, 0.625, 0.2309], ["P", 0.6144, 0.375, 0.2309], ["P", 0.8856, 0.125, 0.2309], ["P", 0.6144, 0.875, 0.2309], ["P", 0.8856, 0.625, 0.2309], ["Ga", 0.0, 0.25, 0.1847], ["In", 0.25, 0.0, 0.1847], ["Ga", 0.0, 0.75, 0.1847], ["In", 0.25, 0.5, 0.1847], ["Ga", 0.5, 0.25, 0.1847], ["In", 0.75, 0.0, 0.1847], ["Ga", 0.5, 0.75, 0.1847], ["In", 0.75, 0.5, 0.1847], ["P", 0.1144, 0.125, 0.1386], ["P", 0.3856, 0.375, 0.1386], ["P", 0.1144, 0.625, 0.1386], ["P", 0.3856, 0.875, 0.1386], ["P", 0.6144, 0.125, 0.1386], ["P", 0.8856, 0.375, 0.1386], ["P", 0.6144, 0.625, 0.1386], ["P", 0.8856, 0.875, 0.1386], ["Ga", 0.9989, 0.0013, 0.0899], ["In", 0.2466, 0.2541, 0.0901], ["Ga", 0.0014, 0.499, 0.0909], ["In", 0.2429, 0.755, 0.0928], ["Ga", 0.5006, 0.0028, 0.094], ["In", 0.761, 0.2402, 0.0919], ["Ga", 0.4989, 0.5014, 0.0933], ["In", 0.7526, 0.7474, 0.091], ["P", 0.1234, 0.3891, 0.0401], ["P", 0.3879, 0.1254, 0.0468], ["P", 0.1099, 0.8746, 0.0422], ["P", 0.3758, 0.6228, 0.0498], ["P", 0.6282, 0.3802, 0.0505], ["P", 0.8882, 0.1188, 0.0403], ["P", 0.6198, 0.8856, 0.0486], ["P", 0.8813, 0.6138, 0.0434], ["Ga", 0.0002, 0.2684, 0.9981], ["In", 0.2749, 0.9759, 0.0012], ["Ga", 0.9987, 0.7331, 0.9971], ["In", 0.2351, 0.5474, 0.9905], ["Ga", 0.5236, 0.2486, 0.0085], ["In", 0.7203, 0.0119, 0.9892], ["Ga", 0.4955, 0.753, 0.012], ["In", 0.7691, 0.4654, 0.9941], ["O", 0.5041, 0.3484, 0.9594], ["O", 0.8378, 0.0472, 0.9364], ["O", 0.2559, 0.4072, 0.7959], ["O", 0.5431, 0.4021, 0.8773], ["O", 0.3136, 0.29, 0.7091], ["O", 0.2256, 0.0871, 0.7306], ["O", 0.6501, 0.6432, 0.7238], ["Zr", 0.737, 0.6854, 0.6021], ["O", 0.5139, 0.0456, 0.7616], ["O", 0.0748, 0.362, 0.7347], ["O", 0.8803, 0.2329, 0.8453], ["Zr", 0.4935, 0.7148, 0.8308], ["Zr", 0.2744, 0.9357, 0.5593], ["O", 0.656, 0.6885, 0.8085], ["O", 0.274, 0.5104, 0.5782], ["O", 0.8903, 0.2901, 0.5027], ["Zr", 0.7711, 0.5859, 0.7679], ["O", 0.0904, 0.0918, 0.4797], ["O", 0.642, 0.8786, 0.9442], ["Zr", 0.4805, 0.3512, 0.7221], ["O", 0.7115, 0.8333, 0.5605], ["Zr", 0.5386, 0.7707, 0.5319], ["Zr", 0.4423, 0.4937, 0.5626], ["O", 0.5419, 0.467, 0.6783], ["O", 0.3378, 0.9221, 0.793], ["O", 0.1268, 0.2075, 0.8317], ["Zr", 0.1944, 0.4464, 0.6979], ["O", 0.4388, 0.6043, 0.5108], ["Zr", 0.8995, 0.5311, 0.6734], ["Zr", 0.1945, 0.2405, 0.773], ["O", 0.7668, 0.4546, 0.8117], ["O", 0.0405, 0.4833, 0.5728], ["O", 0.8751, 0.7352, 0.7952], ["O", 0.7453, 0.2055, 0.6135], ["O", 0.5473, 0.0661, 0.5923], ["O", 0.1615, 0.6245, 0.7324], ["Zr", 0.1806, 0.7173, 0.669], ["Zr", 0.1957, 0.1622, 0.8993], ["Zr", 0.2627, 0.154, 0.6578], ["Zr", 0.7885, 0.8684, 0.6803], ["Zr", 0.9181, 0.9056, 0.9012], ["O", 0.557, 0.6955, 0.8953], ["O", 0.0892, 0.093, 0.6615], ["O", 0.1063, 0.6513, 0.9676], ["O", 0.9271, 0.7149, 0.5628], ["Zr", 0.4935, 0.9372, 0.6388], ["O", 0.9006, 0.319, 0.6644], ["Zr", 0.7084, 0.3002, 0.8283], ["Zr", 0.684, 0.0361, 0.553], ["O", 0.4171, 0.0656, 0.6806], ["Zr", 0.5396, 0.2215, 0.9108], ["O", 0.2457, 0.0661, 0.9463], ["O", 0.4827, 0.0432, 0.8963], ["O", 0.5785, 0.6261, 0.5768], ["O", 0.6004, 0.9448, 0.5051], ["O", 0.6296, 0.178, 0.5199], ["Zr", 0.3569, 0.9513, 0.7303], ["Zr", 0.722, 0.7159, 0.933], ["Zr", 0.4806, 0.6431, 0.7049], ["O", 0.7135, 0.2528, 0.8969], ["O", 0.3553, 0.2003, 0.7978], ["O", 0.3643, 0.5054, 0.7289], ["O", 0.1248, 0.7592, 0.6103], ["O", 0.0179, 0.0739, 0.8869], ["O", 0.4047, 0.8479, 0.4883], ["Zr", 0.9443, 0.8947, 0.5653], ["O", 0.7241, 0.5361, 0.9338], ["Zr", 0.4128, 0.3562, 0.8324], ["O", 0.4203, 0.3516, 0.5235], ["O", 0.8697, 0.1064, 0.6983], ["O", 0.3441, 0.0851, 0.5285], ["Zr", 0.4364, 0.0518, 0.8279], ["O", 0.8837, 0.7953, 0.9573], ["Zr", 0.7398, 0.8531, 0.8138], ["O", 0.3503, 0.2596, 0.8869], ["O", 0.3245, 0.2347, 0.6022], ["Zr", 0.9035, 0.1479, 0.6318], ["Zr", 0.2814, 0.5854, 0.7844], ["Zr", 0.0001, 0.1811, 0.5288], ["O", 0.0734, 0.8478, 0.884], ["O", 0.6532, 0.995, 0.673], ["O", 0.7909, 0.7892, 0.8782], ["O", 0.5504, 0.1991, 0.84], ["O", 0.7587, 0.2083, 0.7694], ["O", 0.5674, 0.8934, 0.8346], ["Zr", 0.0972, 0.6428, 0.5596], ["Zr", 0.8976, 0.2777, 0.7279], ["O", 0.9623, 0.8559, 0.7122], ["Zr", 0.0591, 0.0089, 0.7183], ["O", 0.5982, 0.1423, 0.9706], ["O", 0.0927, 0.9815, 0.5602], ["O", 0.4461, 0.831, 0.6916], ["O", 0.3006, 0.9913, 0.6199], ["Zr", 0.5186, 0.519, 0.9299], ["O", 0.4002, 0.5558, 0.8345], ["O", 0.5831, 0.6524, 0.9779], ["O", 0.4194, 0.6987, 0.7666], ["O", 0.6471, 0.7904, 0.6433], ["O", 0.0768, 0.5518, 0.6616], ["O", 0.5448, 0.357, 0.5949], ["O", 0.44, 0.8476, 0.5803], ["O", 0.9045, 0.8921, 0.4927], ["O", 0.7425, 0.9243, 0.749], ["O", 0.2651, 0.0334, 0.8577], ["Zr", 0.161, 0.3634, 0.5846], ["O", 0.1949, 0.8665, 0.7092], ["O", 0.9259, 0.6179, 0.7316], ["O", 0.8063, 0.4378, 0.7226], ["O", 0.0681, 0.933, 0.7901], ["O", 0.3617, 0.8065, 0.8694], ["O", 0.0198, 0.2305, 0.5912], ["O", 0.1588, 0.2792, 0.5258], ["O", 0.3286, 0.6388, 0.662], ["Zr", 0.6601, 0.0859, 0.7299], ["O", 0.2106, 0.7784, 0.5322], ["Zr", 0.8859, 0.2061, 0.9137], ["Zr", 0.0272, 0.7485, 0.7629], ["Zr", 0.2044, 0.8695, 0.8421], ["O", 0.8513, 0.977, 0.84], ["O", 0.0587, 0.242, 0.9403], ["O", 0.6395, 0.673, 0.4839], ["Zr", 0.4574, 0.2092, 0.5593], ["Zr", 0.4815, 0.8748, 0.9157], ["O", 0.8631, 0.3212, 0.9686], ["O", 0.1659, 0.7115, 0.8086], ["O", 0.6127, 0.247, 0.695], ["O", 0.8654, 0.0651, 0.5543], ["O", 0.0186, 0.1549, 0.7594], ["O", 0.1172, 0.6019, 0.4907], ["O", 0.1716, 0.3314, 0.6493], ["O", 0.3566, 0.5428, 0.941], ["O", 0.8749, 0.9483, 0.6273], ["Zr", 0.9805, 0.095, 0.8225], ["O", 0.7638, 0.504, 0.6266], ["Zr", 0.6701, 0.3524, 0.6411], ["O", 0.8517, 0.7027, 0.6543], ["O", 0.538, 0.3718, 0.7825], ["O", 0.4013, 0.8525, 0.9741]]}, "structure_after_r2scan": {"lattice_angstrom": [[11.355, 0.0, 0.0], [0.0, 11.355, 0.0], [0.0, 0.0, 30.732]], "sites_fractional": [["Ga", 0.9838, 0.9822, 0.4523], ["In", 0.2413, 0.1926, 0.4781], ["Ga", 0.0402, 0.5095, 0.4536], ["In", 0.2524, 0.7349, 0.4665], ["Ga", 0.4989, 0.9561, 0.4599], ["In", 0.7257, 0.2509, 0.4711], ["Ga", 0.5219, 0.5678, 0.4591], ["In", 0.7735, 0.7668, 0.4597], ["P", 0.1278, 0.3503, 0.4196], ["P", 0.3927, 0.1152, 0.4235], ["P", 0.1173, 0.8623, 0.4155], ["P", 0.3801, 0.6336, 0.4099], ["P", 0.6057, 0.3886, 0.4242], ["P", 0.8639, 0.1275, 0.417], ["P", 0.6247, 0.8652, 0.4096], ["P", 0.8948, 0.621, 0.4168], ["Ga", 0.995, 0.2475, 0.3716], ["In", 0.2512, 0.9994, 0.3718], ["Ga", 0.0021, 0.7485, 0.3682], ["In", 0.2459, 0.4907, 0.3701], ["Ga", 0.498, 0.2518, 0.3734], ["In", 0.7493, 0.0019, 0.3667], ["Ga", 0.4999, 0.7505, 0.3659], ["In", 0.7489, 0.4968, 0.3719], ["P", 0.1144, 0.125, 0.3233], ["P", 0.3856, 0.375, 0.3233], ["P", 0.1144, 0.625, 0.3233], ["P", 0.3856, 0.875, 0.3233], ["P", 0.6144, 0.125, 0.3233], ["P", 0.8856, 0.375, 0.3233], ["P", 0.6144, 0.625, 0.3233], ["P", 0.8856, 0.875, 0.3233], ["Ga", 0.0, 0.0, 0.2771], ["In", 0.25, 0.25, 0.2771], ["Ga", 0.0, 0.5, 0.2771], ["In", 0.25, 0.75, 0.2771], ["Ga", 0.5, 0.0, 0.2771], ["In", 0.75, 0.25, 0.2771], ["Ga", 0.5, 0.5, 0.2771], ["In", 0.75, 0.75, 0.2771], ["P", 0.1144, 0.375, 0.2309], ["P", 0.3856, 0.125, 0.2309], ["P", 0.1144, 0.875, 0.2309], ["P", 0.3856, 0.625, 0.2309], ["P", 0.6144, 0.375, 0.2309], ["P", 0.8856, 0.125, 0.2309], ["P", 0.6144, 0.875, 0.2309], ["P", 0.8856, 0.625, 0.2309], ["Ga", 0.0, 0.25, 0.1847], ["In", 0.25, 0.0, 0.1847], ["Ga", 0.0, 0.75, 0.1847], ["In", 0.25, 0.5, 0.1847], ["Ga", 0.5, 0.25, 0.1847], ["In", 0.75, 0.0, 0.1847], ["Ga", 0.5, 0.75, 0.1847], ["In", 0.75, 0.5, 0.1847], ["P", 0.1144, 0.125, 0.1386], ["P", 0.3856, 0.375, 0.1386], ["P", 0.1144, 0.625, 0.1386], ["P", 0.3856, 0.875, 0.1386], ["P", 0.6144, 0.125, 0.1386], ["P", 0.8856, 0.375, 0.1386], ["P", 0.6144, 0.625, 0.1386], ["P", 0.8856, 0.875, 0.1386], ["Ga", 0.9976, 0.0027, 0.0902], ["In", 0.2451, 0.2549, 0.0904], ["Ga", 0.0009, 0.4996, 0.0908], ["In", 0.2416, 0.7559, 0.0927], ["Ga", 0.4991, 0.0038, 0.0942], ["In", 0.7598, 0.242, 0.0919], ["Ga", 0.4972, 0.503, 0.0937], ["In", 0.7509, 0.7488, 0.0912], ["P", 0.1219, 0.3898, 0.04], ["P", 0.3864, 0.1266, 0.0471], ["P", 0.1076, 0.876, 0.0423], ["P", 0.3738, 0.6231, 0.0496], ["P", 0.6254, 0.383, 0.0511], ["P", 0.8863, 0.1194, 0.0403], ["P", 0.6169, 0.8865, 0.0487], ["P", 0.8788, 0.6146, 0.0438], ["Ga", 0.9952, 0.2708, 0.9982], ["In", 0.2719, 0.979, 0.0013], ["Ga", 0.9951, 0.7356, 0.9978], ["In", 0.2307, 0.5491, 0.9908], ["Ga", 0.5196, 0.2532, 0.0089], ["In", 0.7151, 0.0163, 0.9903], ["Ga", 0.4906, 0.7565, 0.0117], ["In", 0.7637, 0.4689, 0.9946], ["O", 0.4995, 0.3537, 0.9599], ["O", 0.8326, 0.0546, 0.9381], ["O", 0.2431, 0.416, 0.8002], ["O", 0.5376, 0.4068, 0.8772], ["O", 0.3044, 0.2967, 0.708], ["O", 0.2101, 0.0961, 0.7325], ["O", 0.6414, 0.6332, 0.7285], ["Zr", 0.6776, 0.6789, 0.6144], ["O", 0.5002, 0.0518, 0.7635], ["O", 0.07, 0.373, 0.7345], ["O", 0.869, 0.2381, 0.845], ["Zr", 0.4873, 0.7228, 0.8304], ["Zr", 0.2521, 0.9295, 0.5636], ["O", 0.6516, 0.6978, 0.8102], ["O", 0.2614, 0.5077, 0.5767], ["O", 0.8766, 0.3015, 0.5021], ["Zr", 0.7696, 0.5969, 0.7714], ["O", 0.0776, 0.0901, 0.4817], ["O", 0.638, 0.8812, 0.9453], ["Zr", 0.4724, 0.3521, 0.7234], ["O", 0.6863, 0.82, 0.5728], ["Zr", 0.524, 0.7678, 0.5325], ["Zr", 0.4266, 0.4831, 0.5593], ["O", 0.5362, 0.4647, 0.679], ["O", 0.329, 0.9274, 0.7958], ["O", 0.1173, 0.2149, 0.832], ["Zr", 0.1929, 0.4603, 0.6942], ["O", 0.4264, 0.596, 0.5083], ["Zr", 0.8914, 0.5612, 0.6745], ["Zr", 0.1817, 0.2555, 0.7738], ["O", 0.762, 0.4602, 0.8125], ["O", 0.0314, 0.4872, 0.5718], ["O", 0.8717, 0.7484, 0.7965], ["O", 0.7295, 0.1926, 0.6107], ["O", 0.526, 0.0615, 0.5956], ["O", 0.1619, 0.6345, 0.7321], ["Zr", 0.2065, 0.7326, 0.6715], ["Zr", 0.1868, 0.1709, 0.9009], ["Zr", 0.2492, 0.1602, 0.6595], ["Zr", 0.7954, 0.8958, 0.6826], ["Zr", 0.9118, 0.9132, 0.9034], ["O", 0.5527, 0.6986, 0.8954], ["O", 0.0754, 0.1013, 0.663], ["O", 0.1023, 0.6538, 0.9683], ["O", 0.9537, 0.7231, 0.5631], ["Zr", 0.4651, 0.9309, 0.6399], ["O", 0.865, 0.2997, 0.6668], ["Zr", 0.6981, 0.3062, 0.8286], ["Zr", 0.6714, 0.0444, 0.558], ["O", 0.4026, 0.0633, 0.6841], ["Zr", 0.5332, 0.2264, 0.9117], ["O", 0.2343, 0.0797, 0.9493], ["O", 0.4725, 0.0496, 0.8981], ["O", 0.5499, 0.6148, 0.5763], ["O", 0.5968, 0.9387, 0.5101], ["O", 0.6137, 0.1761, 0.5223], ["Zr", 0.3315, 0.9579, 0.7331], ["Zr", 0.7191, 0.7183, 0.9335], ["Zr", 0.4787, 0.6412, 0.7043], ["O", 0.7056, 0.2602, 0.8973], ["O", 0.3447, 0.2098, 0.7981], ["O", 0.3634, 0.5031, 0.7344], ["O", 0.1652, 0.761, 0.611], ["O", 0.0104, 0.0831, 0.8884], ["O", 0.4088, 0.8375, 0.4854], ["Zr", 0.926, 0.8921, 0.5608], ["O", 0.721, 0.5397, 0.9343], ["Zr", 0.4049, 0.3639, 0.8333], ["O", 0.4018, 0.3372, 0.5222], ["O", 0.8574, 0.0769, 0.6967], ["O", 0.3244, 0.0772, 0.5315], ["Zr", 0.4248, 0.0623, 0.8296], ["O", 0.878, 0.7992, 0.9588], ["Zr", 0.7351, 0.862, 0.8164], ["O", 0.3444, 0.2651, 0.8871], ["O", 0.3092, 0.2352, 0.6038], ["Zr", 0.8928, 0.1443, 0.6313], ["Zr", 0.2756, 0.5906, 0.7852], ["Zr", 0.9822, 0.1865, 0.5267], ["O", 0.0686, 0.8557, 0.8877], ["O", 0.6294, 0.9747, 0.676], ["O", 0.7881, 0.7945, 0.8797], ["O", 0.5438, 0.202, 0.8411], ["O", 0.747, 0.2165, 0.7669], ["O", 0.5591, 0.8994, 0.838], ["Zr", 0.1111, 0.6428, 0.5608], ["Zr", 0.8862, 0.2945, 0.7302], ["O", 0.9475, 0.8662, 0.715], ["Zr", 0.0409, 0.0206, 0.7208], ["O", 0.5931, 0.1466, 0.9711], ["O", 0.0748, 0.9749, 0.563], ["O", 0.3731, 0.8221, 0.6882], ["O", 0.2839, 0.9928, 0.624], ["Zr", 0.5132, 0.5249, 0.9298], ["O", 0.3962, 0.5625, 0.8346], ["O", 0.5781, 0.6546, 0.9779], ["O", 0.4159, 0.7059, 0.7664], ["O", 0.5605, 0.7476, 0.6538], ["O", 0.0641, 0.5664, 0.6614], ["O", 0.5334, 0.352, 0.5944], ["O", 0.4206, 0.8459, 0.581], ["O", 0.892, 0.8856, 0.4915], ["O", 0.7304, 0.9371, 0.7536], ["O", 0.2554, 0.0395, 0.86], ["Zr", 0.1423, 0.3635, 0.5843], ["O", 0.1661, 0.8723, 0.718], ["O", 0.9235, 0.6359, 0.7325], ["O", 0.8149, 0.4543, 0.7243], ["O", 0.0538, 0.9462, 0.7924], ["O", 0.3541, 0.8095, 0.8715], ["O", 0.0016, 0.232, 0.5904], ["O", 0.1435, 0.2786, 0.526], ["O", 0.3134, 0.5983, 0.665], ["Zr", 0.6426, 0.0863, 0.7306], ["O", 0.2105, 0.7798, 0.5297], ["Zr", 0.8773, 0.2135, 0.9139], ["Zr", 0.0283, 0.7607, 0.763], ["Zr", 0.1997, 0.8729, 0.846], ["O", 0.8421, 0.9869, 0.8435], ["O", 0.0514, 0.2536, 0.9398], ["O", 0.6323, 0.6711, 0.4866], ["Zr", 0.4381, 0.1999, 0.5607], ["Zr", 0.4806, 0.8802, 0.9154], ["O", 0.8555, 0.3225, 0.9701], ["O", 0.1608, 0.7207, 0.8095], ["O", 0.5996, 0.2446, 0.6935], ["O", 0.8494, 0.0677, 0.5482], ["O", 0.0015, 0.1672, 0.7602], ["O", 0.1226, 0.598, 0.4915], ["O", 0.1554, 0.3374, 0.6495], ["O", 0.3509, 0.5453, 0.9407], ["O", 0.8588, 0.956, 0.6232], ["Zr", 0.974, 0.1007, 0.8237], ["O", 0.7495, 0.5077, 0.6315], ["Zr", 0.66, 0.3467, 0.6402], ["O", 0.8175, 0.7243, 0.6576], ["O", 0.5339, 0.3695, 0.7838], ["O", 0.3981, 0.8572, 0.9738]]}, "definitions": "The barrier for holes is the channel's valence edge less the insulator's, and that for electrons is the insulator's conduction edge less the channel's. By our own rule, the glass's valence edge passes over one filled level for every 20 anions, which in oxides usually puts it 0.2 to 0.7 eV under the highest, and with nitrogen can put it further. Its conduction edge passes over up to as many empty levels that are spread over fewer than ten atoms.", "run_times": ["r²SCAN and HSE06 on the channel's crystal in our DFT code (8 atoms): 85 s on 16 vCPUs (Intel Xeon).", "melt, quench and vibrations of the glass with PET-MAD, 6 runs (99 atoms): 888 to 1,535 s each on 4 vCPUs (AMD EPYC, Intel Xeon).", "r²SCAN relaxation of the glass in our DFT code, 6 runs (99 atoms): 70 to 394 s each on 16 vCPUs (AMD EPYC, Intel Xeon).", "levels of the glass in our DFT code, once with HSE06 and twice with dielectric-dependent PBE0, 6 runs (99 atoms): 195 to 486 s each on 16 vCPUs (AMD EPYC, Intel Xeon).", "melt and quench of the insulator on the channel with PET-MAD, 10 runs (226 atoms): 668 to 1,276 s each on 16 vCPUs (AMD EPYC, Intel Xeon).", "r²SCAN relaxation of the stack in our DFT code, 10 runs (226 atoms): 157 to 499 s each on 16 vCPUs (AMD EPYC, Intel Xeon)."]}